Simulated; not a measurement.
{"formula": "La3CuSiSe7", "space_group": "P6_3", "property": "point defect", "of": {"defect": "Mg on La's site"}, "method": {"name": "r²SCAN+rVV10 supercell at one k-point, searched from several starting structures in PBEsol, corrected for its size, and set against HSE06's band edges", "program": "VASP 6.6.1, with our DFT code for the band edges and the permittivity, and pydefect 0.10.1 for the correction", "known_error": "Twenty-four acceptors' levels were 0.26 eV from measured ones on average, and mostly too deep, and localised holes were up to 0.8 eV too deep; formation energies were 0.5 eV off for Schottky and Frenkel pairs, nearly all in halides, and a like calculation of neutral oxygen vacancies was 0.8 eV off."}, "notes": ["Charges from +1 to −1 were calculated, in a supercell of 48 atoms whose images lie 10.7 Å apart. There, at one mean-value k-point, away from Γ, VASP relaxed ten defect structures with PBEsol, and then, with r²SCAN+rVV10, the best at each charge that the defect held. A relaxation stops, often at its first step in the second functional, once it is predicted to gain under 4 meV more in the first or 8 meV in the second, and that gain is counted. One that runs out of steps may have up to 50 meV left. The size correction (after Kumagai and Oba) uses a static permittivity of 14.6 to 15.7 by axis.", "Only the nearest neighbours are listed, so longer bonds may be left out.", "The remaining notes are on the crystal's structure and ground state.", "r²SCAN+rVV10 puts Cu's and Ag's filled d levels too high, so such a compound's gap is typically 0.6 to 1.1 eV too narrow, and can close."], "caution": "Some of these results are doubtful; see the notes after them.", "values": {"host_band_gap_eV": 2.27, "stable_charges": [0, -1], "further_charges_may_be_stable": true, "transition_levels": [{"charges": "0/-1", "above_valence_band_eV": 0.42, "below_conduction_band_eV": 1.85, "kind": "hole localised at the defect"}], "formation_energy_with_fermi_level_at_valence_band_top_eV": {"0": 1.46, "-1": 1.88}, "formation_energy_with_fermi_level_in_mid_gap_eV": 0.74, "growth_for_these_energies": {"favours_the_defect": "most", "chemical_potentials_from_elements_at_0_K_eV": {"Mg": -2.88, "La": -6.02}, "in_equilibrium_with": ["solid MgSe from the Materials Project", "solid MgSe₂ from the Materials Project", "solid Cu₃SiSe₄ from OQMD", "solid Mg₂SiSe₄ from the Materials Project"]}, "unpaired_electrons": {"0": 1, "-1": 0}}, "structure": {"cell": {"a": 10.713, "c": 6.099}, "sites": [["La", "6c", 0.1281, 0.3565, 0], ["Cu", "2a", 0, 0, 0.4748], ["Si", "2b", "1/3", "2/3", 0.5874], ["Se", "2b", "1/3", "2/3", 0.2191], ["Se", "6c", 0.0899, 0.2516, 0.4855], ["Se", "6c", 0.1079, 0.5837, 0.7292]], "relaxed_in": "r²SCAN+rVV10", "starting_structure": "a calculated one from the Materials Project"}, "ground_state": {"method": "r²SCAN+rVV10", "program": "our DFT code", "energy_above_hull_meV_per_atom": 0, "magnetic_order": "none"}, "notes_on_the_results": {"notes": ["Aligned by the mean electrostatic potential, HSE06's valence-band top lies 0.35 eV below r²SCAN+rVV10's, and its conduction-band bottom 0.16 eV above r²SCAN+rVV10's, whose gap is 1.77 eV with the supercell's settings. Unless it is said below, a deep level stays put while those edges move, so its depth changes by that edge's shift.", "At the level (0/−1) the hole is localised on a single Cu (one with 3 Se neighbours). Its energy is taken from the orbital that it empties, in the distorted cell with that orbital filled, since r²SCAN would spread it out, and moves with the valence-band top from r²SCAN to HSE06. In our tests holes that spread this far over their neighbours came out 0.2 to 0.3 eV too deep in a cell of the usual size. It isn't known whether the defect can turn positive, since no starting structure put a second hole into the first one's distortion.", "At a charge of −1, it has 5 Se at 2.70 to 2.82 Å and 1 Cu at 3.16 Å, where La had 8 Se at 2.98 to 3.29 Å and 1 Cu at 3.35 Å (of which 3 Se are now 3.70 to 3.81 Å away), and lies 0.7 Å off the site. At a charge of 0 the defect has the localised hole. 43% of its orbital is on one Cu, with 29% in all on three Se nearby. The Cu's 3 bonds to Se, of 2.37 Å, change by between −0.06 and +0.04 Å.", "The following capture's numbers are only for information, and aren't settled, since the carrier is loosely trapped, and in GaN such a one's emission came out 0.8 eV too low. At a charge of 0 the defect can capture an electron from the conduction-band bottom, which frees 1.85 eV. The atoms then move, by 3.0 amu^½ Å in mass-weighted distance, and give 0.26 eV to phonons, so the emission peaks at 1.59 eV. Of that relaxation, 0.10 eV is the correction for the cell's size, mostly for the ions' polarisation beyond it. The motion and its forces are only those within the cell. By the forces that set off that motion, the phonons' mean energy is 18 meV, and so the Huang–Rhys factor is 14. That makes the band 0.16 eV wide at half its height in the cold, and 0.28 eV at 300 K. The two states' parabolas cross 2.4 eV up, which is the classical barrier to capture without light. Any error in HSE06's gap passes into these energies.", "Much of the conduction-band bottom lies on La, whose 4f levels r²SCAN+rVV10 misplaces, so the defect's levels are less sure than usual. Not every starting structure settled in the search for a distortion that traps a hole at a charge of −1, so a lower state at a charge of 0 may have been missed.", "These further numbers aren't settled. A state at a charge of +1 isn't counted, since this method can't put a further, loosely held hole on the same footing as the trapped first one. If it is counted, then by r²SCAN+rVV10's own states, at +1, 0 and −1, without the trapped one, (+1/−1) lies 0.08 eV above the valence-band top.", "With the Fermi level less than 0.39 eV below the conduction-band bottom its energy is below zero, so it would form until it had pushed the Fermi level back."]}, "run_times": {"this_property": ["Our DFT code, r²SCAN single point (24 atoms, 36 k-points): 43 s on 4 vCPUs (AMD EPYC).", "Our DFT code, r²SCAN single point (24 atoms, 96 k-points): 17 s on 16 vCPUs (AMD EPYC).", "Our DFT code, r²SCAN single point with band energies, 2 runs (24 atoms, 36 k-points): 35 s (bands at 37 k-points) and 36 s (bands at 27 k-points) on 16 vCPUs (AMD EPYC).", "Our DFT code, HSE06 single point with band energies (24 atoms, 36 k-points, bands at 3 k-points): 6.8 min on 32 vCPUs (AMD EPYC).", "Our DFT code, r²SCAN single point with band energies (24 atoms, 45 k-points, bands at 4 k-points): 44 s on 4 vCPUs (AMD EPYC).", "Our DFT code, r²SCAN DFPT Γ-point phonons, permittivity and Born charges with their ground state (24 atoms, 45 k-points, further k-points of its own for the field's response): 3.4 min on 16 vCPUs (AMD EPYC).", "pydefect, finite-size charge corrections, 21 runs: 2 to 3 s each on 4 vCPUs (AMD EPYC), summing to 50 s.", "Its runs, timed or not, include those on the perfect crystal, and any on an element, but not those behind its hull of competing phases."]}}